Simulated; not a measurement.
{"formula": "Ca2CuP2", "space_group": "C2/m", "property": "optical response and colour of a metal", "method": {"name": "r²SCAN", "program": "dft", "known_error": "In our tests on 21 metals, its reflectance near 633 nm missed the measured one by 4 percentage points in the median, but by 19 to 28 in copper, TiN and AuAl₂, and in an earlier test by 38 in VN."}, "notes": ["The spectrum is that of independent particles, without local fields or spin–orbit coupling. The free electrons' damping isn't calculated, but taken as 0.1 eV. The transitions between bands are smeared by 0.1 eV, and their lifetimes, which would smooth peaks and dips, are left out.", "A reflectance is a flat surface's at normal incidence, and the colour is that of its mirror reflection in daylight. They and ε are means over polarisations. The film is free-standing and has that mean ε, and the sunlight is AM1.5G. The sphere is far smaller than the wavelength, and a value for a range is a mean over photon energy. The dip is the lowest clear local minimum from 390 to 750 nm, and its place is only rough.", "r²SCAN puts the filled d bands of Cu too high, so any transitions from them begin too low, in a true metal by some tenths of an eV."], "structure": {"cell": {"a": 10.676, "b": 3.998, "c": 10.08, "beta": 110.46}, "sites": [["Ca", "4i", 0.0903, 0, 0.4086], ["Ca", "4i", 0.3014, 0, 0.8518], ["Cu", "4i", 0.4245, 0, 0.1761], ["P", "4i", 0.0436, 0, 0.913], ["P", "4i", 0.3417, 0, 0.3561]], "relaxed_in": "r²SCAN", "starting_structure": "a calculated one from the Alexandria database"}, "values": {"unscreened_plasma_energy_of_free_electrons_eV": null, "polarisation_of_plasmon_and_onset": "none, as they are those of the mean ε", "lowest_plasmon_eV": null, "interband_onset_eV": 0.94, "reflectance_percent": {"450 nm": 39, "550 nm": 37, "633 nm": 34, "650 nm": 35}, "permittivity_at_633_nm": {"ε1": 12, "ε2": 6.6}, "dip_in_reflectance": {"wavelength_nm": 630, "reflectance_percent": 34}, "interband_ε2": {"0.5 eV": 0.43, "0.75 eV": 0.44, "1 eV": 1.6, "1.25 eV": 3.4, "1.5 eV": 6.5, "2 eV": 6.6, "3 eV": 11, "5 eV": 7.2}, "colour_CIELAB": {"L*": 67, "a*": -2, "b*": -2, "C*": 3}, "sunlight_absorbed_by_an_opaque_piece_percent": 64, "daylight_through_a_10_nm_film_percent": 37, "width_of_hyperbolic_range_eV": 0.0, "absorption_of_a_small_sphere_in_water_um2_per_um3": {"400 to 700 nm": 9.2, "700 to 1350 nm": 2.1}, "mean_interband_ε2_from_800_to_2500_nm": 2.3}, "ground_state": {"method": "r²SCAN", "program": "dft", "energy_above_hull_meV_per_atom": 75, "magnetic_order": "none"}, "notes_on_the_results": {"notes": ["In this method it is a semimetal, whose few free carriers depend on how the Fermi level is smeared. Their plasma energy comes out about 0.8 eV (1.1 along b, 0.7 at 28° from a and 0.6 at 48° from c), which is too rough to count as a value, and the plasmon gets none either.", "Up to 8 eV, the mean ε₂ of the transitions between bands has local peaks of 13 at 2.6 eV and 12 at 3.3 eV. It first reaches 1 at 0.94 eV.", "At 633 nm, by axis, ε is 7.2 + 6.5i at 43° from a, 9.7 + 6.8i along b and 20 + 6.6i at 23° from c. Depending on the polarisation, the reflectance runs from 30 to 42%, a contrast of 12 points.", "The absorption of a small sphere of it in water has no strong, clear peak between 0.5 and 5 eV, but rises to 57 μm² per μm³ by 5 eV. The sphere's plasmon needs ε₁ near −3.5 and a small ε₂.", "From 5.28 eV to 6.89 eV, ε₁ is negative for one polarisation and positive for another, and that is the widest of several such stretches. But to count as hyperbolic it has to be larger in size than ε₂ in both, and no such range is 0.05 eV wide. Within that stretch it comes nearest at 5.96 eV, where ε is −0.95 + 5.9i at 16° from c and 1.8 + 6.8i at 36° from a."]}, "run_times": {"this_property": ["r²SCAN single point with independent-particle optics (10 atoms, 288 k-points, 128 bands, k·p interpolation between the k-points): 1.9 min on 4 vCPUs (AMD EPYC)."]}}